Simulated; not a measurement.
{"material": "amorphous SiO₂/largely crystalline HfO₂ with an oxide layer of 50% Ba and 50% P", "family": "dipole layers between amorphous silica and largely crystalline hafnia", "design": {"dopant": "P", "codopant": "Ba", "share": 50}, "added_cations_1e14_per_cm2": {"Ba": 3.63, "P": 3.63}, "method": "Learned potentials made this structure. NEP89 quenched the two films, and PET-MAD relaxed them, and then, with every mass set to 25 u, melted the middle of the stack at 5000 K, held it at 3200 K for 4.5 ps, cooled it to 1400 K in 9 ps and then to 100 K, and relaxed it. r²SCAN at 500 eV (PAW, Γ point, dipole correction) then relaxed it for up to 12 steps, towards 0.12 eV/Å. Atoms tagged 0 stayed where the potentials put them, and those tagged 2 moved as one body. The undoped stacks' and crystalline oxides' values were calculated beforehand in the DFT code, with the same PAW files. A threshold shift is the vacuum step of a blank, which is the same stack with a layer of HfO₂, less this stack's. In trials with P alone, no chain of bonds joined the silica to the hafnia in 3 of 16 cells. The shift of such a cell is that of two separate faces with the oxide between them, and not of a bonded gate stack.", "check_against_measurements": "This method missed its check: for six elements, differences between mean shifts were 0.32 V off, where 0.25 was allowed and predicting no change gives 0.44. That supports a large change's direction, and not its size. The other quantities are unchecked. No measured shift was compared for Ba. No measured shift was compared for P.", "limits": "There is no silicon channel, gate metal or fixed charge, and the layer was put at the interface by hand. The potentials have no explicit long-range electrostatics. PET-MAD's energies favour large dipoles more than r²SCAN's do, so it probably exaggerates differences between layers. The slab's free faces can set its gap. The melt's height is fixed by an assumed volume for each oxide, which the added thickness mostly repeats.", "note": "This is one small glass. Its step scatters from glass to glass by 0.6 to 1.2 V, depending on the layer, so only the mean of many is a prediction. A state's shares are as the DFT code divides it among the atoms, and another division would give other shares.", "zero_of_the_shifts": "The blank only adds HfO₂ to HfO₂, which should shift nothing, yet its vacuum step lies 0.26 ± 0.05 V from that of the stack with no layer, for an unknown cause. So the zero of these shifts is unsure by about that much, and those from the blank were mostly more negative than the measured ones.", "threshold_shift_of_all_cells_V": {"mean": -0.84, "standard_error": 0.082, "cells": 128, "mean_from_the_stack_with_no_layer": -0.575}, "r2SCAN": {"vacuum_step_hafnia_less_silica_eV": -1.887, "slab_gap_eV": 3.338, "highest_filled_state_shares": {"Si": 0.05, "O": 0.94, "Hf": 0.0, "P": 0.0, "Ba": 0.01}, "lowest_empty_state_shares": {"Si": 0.0, "O": 0.38, "Hf": 0.62, "P": 0.0, "Ba": 0.0}, "threshold_shift_V": 0.035, "largest_force_left_eV_per_angstrom": 0.11, "dopants": {"Ba": {"effective_coordination_number": 5.48, "oxygen_bond_angstrom": 2.718, "share_of_its_oxygens_on_Si": 0.35, "share_of_its_oxygens_on_Hf": 0.4}, "P": {"effective_coordination_number": 3.92, "oxygen_bond_angstrom": 1.539, "share_of_its_oxygens_on_Si": 0.06, "share_of_its_oxygens_on_Hf": 0.62}}, "Si_O_Si_bridges": 46, "oxygens_on_one_Si": 4, "O_O_bonds": 0}, "structure_from_the_learned_potentials": {"cell_angstrom": [10.5, 10.5, 30.0], "elements": "Si Si Si O O O O O Si O O O O O O O O O Si O Si O O O Si O O O O O Si O Si O O Si Si O Si Si Si O O O Si O O O Si O O Si O Si Si O O O O O O O O Si O O O Si Si O Si Si Hf O O Hf Hf O Hf O O O O O O Hf O Hf O Hf Hf O O Hf Hf O O O O Hf O O Hf O O O O Hf Hf Hf O Hf O O O O O Hf O O O O O Hf O Hf Hf O Hf O O O Hf O Hf O O O O O Hf O O O O P O O O O O Ba O O P Ba O P O Ba O O O O P Ba", "tags": "1010001100100101101101001010101101011000111101100110110100011001010110001221222122211212222212121222111211211122111121211121212211112222212111211111111111111111111111", "positions_angstrom": [[4.844, 8.38, 11.261], [5.356, 6.507, 5.859], [5.507, 1.637, 9.156], [4.18, 5.397, 5.698], [1.628, 4.806, 5.626], [1.114, 8.47, 7.793], [5.085, 4.24, 12.392], [6.896, 3.631, 10.708], [8.049, 5.33, 6.071], [6.78, 2.412, 8.524], [9.971, 5.549, 16.752], [6.089, 2.103, 6.007], [2.906, 4.525, 7.922], [3.017, 2.082, 12.107], [0.042, 10.028, 5.994], [8.822, 3.793, 12.137], [4.796, 6.957, 12.091], [6.75, 5.894, 5.266], [2.939, 5.592, 9.133], [5.716, 9.436, 12.109], [1.043, 8.726, 6.201], [5.473, 8.028, 9.796], [2.514, 9.02, 5.642], [9.442, 9.755, 8.327], [0.282, 2.05, 9.437], [4.476, 9.098, 7.545], [3.382, 9.015, 10.977], [7.927, 3.803, 6.579], [1.554, 10.075, 12.753], [8.487, 1.21, 6.776], [8.478, 3.733, 10.524], [9.253, 2.536, 9.737], [0.017, 8.71, 8.951], [0.073, 5.568, 12.105], [3.513, 2.834, 5.985], [1.659, 2.36, 11.397], [10.185, 4.213, 12.883], [0.571, 7.324, 5.54], [4.574, 1.642, 6.358], [4.758, 7.742, 8.379], [5.576, 3.014, 11.417], [1.366, 3.221, 9.955], [6.072, 0.399, 10.015], [4.686, 2.601, 10.15], [0.358, 5.767, 5.979], [0.757, 1.127, 10.709], [0.787, 9.155, 10.285], [5.62, 6.753, 7.442], [9.351, 6.058, 8.505], [1.625, 5.925, 10.03], [8.872, 5.035, 9.657], [4.083, 9.208, 5.964], [4.133, 5.234, 10.186], [1.483, 6.128, 11.628], [9.804, 0.37, 7.198], [9.653, 7.406, 9.324], [4.896, 7.964, 5.24], [0.142, 5.61, 7.6], [4.504, 1.344, 7.963], [5.99, 1.703, 12.307], [2.706, 5.352, 12.373], [0.369, 1.413, 7.903], [4.37, 0.25, 5.54], [4.205, 5.478, 11.785], [9.456, 5.36, 5.244], [10.158, 10.464, 15.277], [3.315, 7.041, 8.545], [1.864, 9.125, 11.531], [6.555, 0.263, 11.587], [8.207, 6.273, 7.391], [3.06, 4.377, 6.299], [7.349, 2.369, 6.988], [10.003, 1.984, 18.957], [9.9, 5.119, 24.704], [6.403, 7.926, 24.759], [7.92, 10.241, 20.541], [1.153, 9.077, 24.328], [9.902, 10.368, 24.705], [8.15, 3.826, 24.333], [8.06, 1.159, 18.988], [1.152, 7.607, 22.938], [1.15, 5.082, 22.746], [2.9, 5.119, 24.7], [1.327, 8.598, 18.966], [9.579, 1.987, 21.034], [2.902, 1.243, 23.23], [9.828, 9.676, 20.546], [8.153, 9.076, 24.333], [6.398, 2.676, 24.76], [6.4, 1.24, 23.235], [1.151, 3.827, 24.328], [8.149, 2.355, 22.946], [8.857, 3.74, 19.033], [2.902, 6.493, 23.23], [8.365, 3.694, 21.057], [4.66, 10.332, 22.747], [6.388, 6.245, 21.145], [2.902, 7.929, 24.755], [4.657, 5.083, 22.748], [4.652, 3.826, 24.33], [3.218, 3.554, 20.692], [3.064, 8.794, 20.819], [1.316, 9.882, 20.506], [8.152, 7.606, 22.944], [9.931, 1.761, 16.953], [1.21, 0.821, 19.099], [8.15, 5.079, 22.75], [2.901, 7.389, 19.301], [6.51, 7.419, 19.436], [2.944, 2.062, 19.263], [4.654, 7.607, 22.942], [9.899, 1.24, 23.233], [2.936, 0.878, 21.027], [1.062, 3.332, 19.232], [3.114, 1.786, 17.108], [6.484, 3.632, 20.628], [8.15, 10.33, 22.75], [6.481, 0.533, 17.783], [6.401, 5.117, 24.707], [9.927, 5.158, 20.882], [2.923, 6.156, 21.094], [1.5, 7.639, 12.139], [1.15, 10.332, 22.746], [9.805, 5.467, 18.746], [9.904, 7.928, 24.756], [4.735, 10.113, 20.674], [4.655, 9.077, 24.331], [1.149, 2.356, 22.939], [1.524, 4.712, 20.698], [7.327, 9.334, 18.718], [6.375, 0.916, 21.21], [1.294, 5.979, 19.118], [6.403, 6.49, 23.234], [4.652, 2.357, 22.94], [9.9, 6.491, 23.232], [6.402, 10.367, 24.709], [2.903, 10.369, 24.698], [4.718, 8.725, 18.952], [2.899, 2.679, 24.754], [4.746, 6.202, 19.224], [4.912, 4.823, 20.633], [4.762, 0.89, 19.09], [9.902, 2.678, 24.757], [8.413, 6.791, 18.952], [6.404, 8.861, 20.933], [4.249, 2.849, 16.912], [4.161, 3.579, 18.282], [9.65, 7.178, 14.929], [8.071, 0.07, 11.865], [10.081, 4.657, 14.445], [7.871, 5.41, 15.33], [9.592, 9.091, 13.028], [8.855, 2.073, 14.673], [5.151, 9.757, 16.698], [9.212, 1.087, 15.739], [2.213, 1.393, 14.441], [5.68, 2.177, 16.837], [4.828, 8.412, 17.351], [7.92, 0.39, 16.308], [6.634, 3.401, 14.572], [6.018, 7.469, 17.291], [4.082, 3.577, 15.609], [0.758, 3.034, 12.669], [3.448, 7.8, 17.162], [9.327, 5.755, 15.339], [9.707, 8.707, 17.338]]}, "structure_after_r2SCAN": {"cell_angstrom": [10.5, 10.5, 30.0], "elements": "Si Si Si O O O O O Si O O O O O O O O O Si O Si O O O Si O O O O O Si O Si O O Si Si O Si Si Si O O O Si O O O Si O O Si O Si Si O O O O O O O O Si O O O Si Si O Si Si Hf O O Hf Hf O Hf O O O O O O Hf O Hf O Hf Hf O O Hf Hf O O O O Hf O O Hf O O O O Hf Hf Hf O Hf O O O O O Hf O O O O O Hf O Hf Hf O Hf O O O Hf O Hf O O O O O Hf O O O O P O O O O O Ba O O P Ba O P O Ba O O O O P Ba", "tags": "1010001100100101101101001010101101011000111101100110110100011001010110001221222122211212222212121222111211211122111121211121212211112222212111211111111111111111111111", "positions_angstrom": [[4.831, 8.339, 11.297], [5.356, 6.507, 5.859], [5.518, 1.611, 9.154], [4.18, 5.397, 5.698], [1.628, 4.806, 5.626], [1.114, 8.47, 7.793], [5.142, 4.168, 12.407], [6.936, 3.715, 10.653], [8.049, 5.33, 6.071], [6.78, 2.412, 8.524], [9.834, 4.984, 16.814], [6.089, 2.103, 6.007], [2.906, 4.525, 7.922], [2.984, 1.683, 12.14], [0.042, 10.028, 5.994], [8.877, 3.606, 12.084], [4.878, 6.903, 12.108], [6.75, 5.894, 5.266], [2.972, 5.578, 9.142], [5.688, 9.437, 12.105], [1.043, 8.726, 6.201], [5.434, 8.034, 9.812], [2.514, 9.02, 5.642], [9.442, 9.755, 8.327], [0.296, 1.998, 9.443], [4.476, 9.098, 7.545], [3.328, 8.896, 11.12], [7.927, 3.803, 6.579], [1.331, 9.872, 12.804], [8.487, 1.21, 6.776], [8.523, 3.715, 10.485], [9.28, 2.552, 9.651], [0.017, 8.71, 8.951], [0.167, 5.333, 12.231], [3.513, 2.834, 5.985], [1.667, 2.087, 11.412], [10.218, 3.94, 12.888], [0.571, 7.324, 5.54], [4.574, 1.642, 6.358], [4.758, 7.742, 8.379], [5.702, 3.0, 11.403], [1.455, 3.055, 10.024], [6.108, 0.358, 9.974], [4.739, 2.558, 10.202], [0.358, 5.767, 5.979], [0.646, 0.988, 10.68], [0.806, 9.052, 10.291], [5.62, 6.753, 7.442], [9.351, 6.058, 8.505], [1.652, 5.807, 10.066], [8.933, 5.056, 9.694], [4.083, 9.208, 5.964], [4.184, 5.227, 10.183], [1.52, 5.961, 11.672], [9.804, 0.37, 7.198], [9.634, 7.414, 9.311], [4.896, 7.964, 5.24], [0.142, 5.61, 7.6], [4.504, 1.344, 7.963], [6.161, 1.672, 12.249], [2.797, 5.275, 12.399], [0.369, 1.413, 7.903], [4.37, 0.25, 5.54], [4.287, 5.424, 11.79], [9.456, 5.36, 5.244], [9.903, 9.774, 15.211], [3.315, 7.041, 8.545], [1.784, 8.974, 11.591], [6.616, 0.185, 11.533], [8.207, 6.273, 7.391], [3.06, 4.377, 6.299], [7.349, 2.369, 6.988], [9.859, 1.02, 19.031], [9.744, 4.023, 24.753], [6.247, 6.83, 24.808], [7.74, 9.203, 20.578], [0.997, 7.981, 24.377], [9.746, 9.273, 24.754], [7.994, 2.731, 24.382], [7.935, 0.164, 19.061], [0.996, 6.512, 22.987], [0.994, 3.987, 22.795], [2.744, 4.024, 24.749], [1.115, 7.549, 19.038], [9.453, 1.107, 21.082], [2.746, 0.148, 23.279], [9.671, 8.743, 20.655], [7.998, 7.98, 24.382], [6.242, 1.581, 24.809], [6.245, 0.144, 23.284], [0.995, 2.732, 24.377], [7.993, 1.26, 22.995], [8.761, 2.839, 19.052], [2.746, 5.398, 23.279], [8.197, 2.739, 21.068], [4.504, 9.237, 22.796], [6.248, 5.146, 21.166], [2.746, 6.834, 24.804], [4.501, 3.988, 22.797], [4.496, 2.731, 24.379], [3.027, 2.496, 20.849], [2.899, 7.736, 20.862], [1.152, 8.846, 20.548], [7.996, 6.51, 22.993], [9.762, 0.89, 17.028], [1.037, -0.202, 19.146], [7.995, 3.984, 22.799], [2.729, 6.357, 19.333], [6.33, 6.39, 19.484], [2.77, 1.052, 19.382], [4.498, 6.512, 22.991], [9.743, 0.145, 23.282], [2.768, -0.192, 21.085], [0.964, 2.3, 19.302], [2.966, 0.982, 17.226], [6.325, 2.559, 20.653], [7.995, 9.235, 22.799], [6.299, -0.414, 17.842], [6.245, 4.021, 24.756], [9.773, 4.259, 20.938], [2.763, 5.102, 21.138], [1.411, 7.474, 12.154], [0.994, 9.237, 22.795], [9.656, 4.606, 18.798], [9.749, 6.833, 24.805], [4.567, 9.057, 20.715], [4.499, 7.981, 24.38], [0.993, 1.26, 22.988], [1.354, 3.687, 20.752], [7.114, 8.38, 18.76], [6.21, -0.148, 21.252], [1.171, 4.933, 19.141], [6.247, 5.395, 23.283], [4.496, 1.262, 22.99], [9.745, 5.396, 23.281], [6.246, 9.271, 24.758], [2.747, 9.274, 24.748], [4.555, 7.706, 19.009], [2.744, 1.584, 24.803], [4.573, 5.191, 19.282], [4.738, 3.743, 20.638], [4.587, -0.134, 19.153], [9.746, 1.583, 24.806], [8.259, 5.899, 19.055], [6.242, 7.795, 20.988], [4.13, 2.014, 17.121], [4.089, 2.619, 18.557], [9.469, 6.627, 14.992], [8.115, -0.137, 11.792], [10.039, 4.175, 14.486], [7.774, 4.775, 15.368], [9.411, 8.615, 12.918], [8.57, 1.441, 14.872], [5.018, 8.772, 16.778], [8.973, 0.338, 15.793], [1.944, 1.073, 14.5], [5.52, 1.302, 16.952], [4.672, 7.421, 17.41], [7.724, -0.432, 16.363], [6.385, 2.829, 14.755], [5.844, 6.458, 17.338], [3.947, 2.9, 15.925], [0.792, 2.771, 12.693], [3.286, 6.83, 17.203], [9.207, 5.192, 15.393], [9.552, 7.947, 17.325]]}, "run_times": ["melt and quench of 2 cells with the learned potential PET-MAD, 64 runs (166 atoms): 2,567 to 7,205 s each on 4 vCPUs (AMD EPYC, Intel Xeon).", "r²SCAN relaxation, 128 runs (166 atoms): 124 to 1,775 s each on 16 vCPUs (AMD EPYC, Intel Xeon).", "HSE06 single point, 4 runs (166 atoms): 391 to 830 s each on 16 vCPUs (AMD EPYC)."]}